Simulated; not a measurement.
{"formula": "Pd14CuAl", "space_group": "Amm2", "property": "magnetocrystalline anisotropy and orbital moments", "method": {"name": "r²SCAN with spin–orbit coupling, in the projected form, by second variation, summed by tetrahedra, without the spins' canting", "program": "dft", "known_error": "On 20 ferromagnetic metals in our tests, given their measured structures and orders, it had the measured easy direction for 16 and the anisotropy constant within a factor of two for 10, but another order can reverse its sign. r²SCAN has no unique form for spins that can tilt. On 60 random magnets with small cells, in the DFT code but with smearing, older PAW data and coarser k-meshes, the spin–orbit part in its multicollinear form, which we trust less, differed from the projected form's by a median of 21%, and had the other sign for 6."}, "notes": ["The anisotropy is for 0 K, and includes the dipolar energy. We haven't tested the orbital moments against measurements.", "An element's sites are numbered as they come in the structure."], "caution": "The crystal's structure or ground state is in some doubt; see the notes after the results.", "structure": {"cell": {"a": 8.966, "b": 5.539, "c": 9.45}, "sites": [["Pd", "2a", 0, 0, 0.0003], ["Pd", "2a", 0, 0, 0.5], ["Pd", "4c", 0.2509, 0, 0.1711], ["Pd", "4c", 0.252, 0, 0.6706], ["Pd", "4d", 0, 0.2501, 0.2518], ["Pd", "4e", 0.5, 0.249, 0.0978], ["Pd", "8f", 0.2626, 0.2486, 0.9179], ["Cu", "2b", 0.5, 0, 0.342], ["Al", "2b", 0.5, 0, 0.842]], "relaxed_in": "r²SCAN", "starting_structure": "a calculated one from the Alexandria database"}, "values": {"anisotropy_constant_MJ_per_m3": 0.18, "anisotropy_energy_meV_per_magnetic_atom": 0.023, "easy_axis": "c", "hard_axis": "a", "direction_is_clear_of_the_k_point_error": true, "spin_magnetisation_T": 0.16, "orbital_moments_μB": {"spins along c": {"Pd1": 0.048, "Pd2": 0.043, "Pd3": 0.035, "Pd4": 0.028, "Pd5": 0.044, "Pd6": 0.022, "Pd7": 0.021}, "spins along b": {"Pd1": 0.054, "Pd2": 0.045, "Pd3": 0.038, "Pd4": 0.033, "Pd5": 0.041, "Pd6": 0.017, "Pd7": 0.018}}}, "ground_state": {"method": "r²SCAN", "program": "dft", "energy_above_hull_meV_per_atom": 32, "magnetic_order": "ferromagnetic", "kind_of_order_is_decided_in_this_method": false}, "notes_on_the_results": {"notes": ["Spin–orbit coupling is added to the collinear state by second variation. In r²SCAN the spin moments within atomic spheres are Pd1 0.34, Pd2 0.29, Pd3 0.27, Pd4 0.24, Pd5 0.35, Pd6 0.17, Pd7 0.19 μB.", "The easiest direction is c. Spins along b cost 0.0225 meV per magnetic atom more, and along a, the hardest, 0.0560. The barrier between the first two is K = 0.185 MJ/m³, to within about 0.050 from the k-points and how they are summed.", "In meV per magnetic atom, the energy along b less that along c is made of +0.0235 from spin–orbit coupling in second variation with smearing, −0.0009 from removing the smearing and +0.0000 from the dipolar fields between the atoms (without a sample's shape). Half the change in each element's spin–orbit energy is Pd +0.0177, Cu −0.0008, Al +0.0000. That splits what two elements cause together equally between them, and would add up to the first part if second order were exact.", "Orbital moments are means over a site's atoms, projected on orthogonalised (Löwdin) atomic orbitals, in second variation, and positive where parallel to the atom's spin.", "The anisotropy field 2|K|/M would be 2.87 T and the hardness 2.98, but no field, magnetic hardness or energy product is given as a value where μ₀M is under 0.2 T.", "The dipolar part is summed over the spin density of the run without spin–orbit coupling. It leaves out each atom's field on itself, taking an atom to be all the points that lie nearest to it.", "In its projected form, r²SCAN sees the spin density only along the direction that is being tested, so a tilt of the spins away from that direction has no exchange field. Symmetry lets the spins cant when they lie along some of these directions. The projected form leaves out the energy of that canting, which can exceed the whole anisotropy, and reverse its sign.", "The finest k-mesh has 4,860 points. The directions' energies are summed on it by tetrahedra, which have no smearing but converge more slowly with the k-mesh. The density, the spin and orbital moments and the elements' shares have a Gaussian smearing of 0.1 eV. The PAW data and the cutoff, of 495 eV, are the defaults of the DFT code.", "The remaining notes are on the crystal's structure and ground state.", "The magnetic order is undecided, since the lowest states are too close to rank with confidence. DFT often gives a metal weak moments that the real one lacks, so this one's may not be real."]}, "run_times": {"this_property": ["r²SCAN single point (16 atoms, 180 k-points, spin-polarised): 44 s on 8 vCPUs (Intel Xeon).", "NumPy and SciPy, dipolar sum over the spin density: 6 s on 8 vCPUs (Intel Xeon).", "r²SCAN single point with force-theorem magnetic anisotropy, continued from the converged state, 2 runs (16 atoms, 180 k-points, spin-polarised): 7.2 min (1,440-point k-mesh for the non-self-consistent bands) and 19 min (4,860-point k-mesh for the non-self-consistent bands) on 8 vCPUs (Intel Xeon).", "Together these used 3.6 vCPU-hours."]}}